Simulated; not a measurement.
{"series": "Knocking atoms off Si(100)-(2×1), with one Cl on each dimer atom, then modified (Cl replaced by F: 4 in the cell, or 3.4 per nm²), along the normal", "what_changes": "the kicked atoms", "about": "These values are gathered from the members' own records, and the series may have further members that aren't given here. A pair of members is compared in the methods that have both. The methods disagree on it if two put it in opposite orders, each by more than any stated margin, and it's otherwise too close to tell if one is within that margin. Signs are counted likewise. A percentage is null where the mean size is within the margin. Agreement between methods doesn't show that they're right.", "quantities": [{"quantity": "the least kick that takes it off, in eV", "methods_and_checks": ["Molecular dynamics in r²SCAN in VASP, on few k-points, with each threshold found to within 3%. Where surfaces are compared, each has one site, chosen for its few bonds to the host, and beside a foreign atom if any is. It needn't be the easiest site. A group's atoms all get the same velocity, and the threshold for a recoil of just one of them could be quite different. A sample was searched again in other functionals. Three thresholds in r²SCAN were checked against electron-beam damage. A threshold's largest part is the energy to free an atom, which was checked by 24 elements' cohesive energies, without zero-point or spin–orbit terms. In r²SCAN those are a mean of 0.36 eV (6%) off, and the differences between elements 0.51 eV (25%), of which 94% have the right sign. The three thresholds meet the marks that were set beforehand, but those differences miss theirs, of 20%, so a comparison between elemental solids is rough."], "members": [{"member": "F from atom 53, with 1 bond to Si", "r²SCAN": 6.74}, {"member": "SiF from atom 48, with 3 bonds to Si", "note": "After a weaker kick it comes back while moving fast sideways, and might then bounce off.", "r²SCAN": 7.88}]}, {"quantity": "the frozen removal energy, in eV", "methods_and_checks": ["In VASP, on few k-points. The energy to take the kicked atoms far away with every atom frozen, theirs and the slab's, as single points on the r²SCAN structure. The slab and the free atoms are each neutral, and each the lowest that a few starting spins led to. The other methods start from r²SCAN's electronic states, and only rVV10 has long-range dispersion. Nothing relaxes, so it's more than a desorption energy. It can't be measured."], "members": [{"member": "F from atom 53, with 1 bond to Si", "r²SCAN": 5.75, "r²SCAN+rVV10": 5.79, "PBEsol": 6.11, "RPBE": 5.52, "HSE06": 5.64}, {"member": "SiF from atom 48, with 3 bonds to Si", "r²SCAN": 6.31, "r²SCAN+rVV10": 6.5, "PBEsol": 6.17, "RPBE": 5.47, "HSE06": 6.44}], "agreement": {"margin": 0.1, "all methods": {"on_each_member's_sign": {"agree": 2, "disagree": 0}, "on_each_pair's_order": {"agree": 0, "disagree": 0, "too_close_to_tell": 1}}, "r²SCAN+rVV10 against r²SCAN": {"on_each_member's_sign": {"agree": 2, "disagree": 0}, "on_each_pair's_order": {"agree": 1, "disagree": 0}, "mean_difference": 0.115, "mean_absolute_difference_as_percent_of_the_mean_size": 1.9, "mean_absolute_difference_in_changes_between_members_as_percent_of_their_mean_size": 26.8}, "PBEsol against r²SCAN": {"on_each_member's_sign": {"agree": 2, "disagree": 0}, "on_each_pair's_order": {"agree": 0, "disagree": 0, "too_close_to_tell": 1}, "mean_difference": 0.11, "mean_absolute_difference_as_percent_of_the_mean_size": 4.1, "mean_absolute_difference_in_changes_between_members_as_percent_of_their_mean_size": 89.3}, "RPBE against r²SCAN": {"on_each_member's_sign": {"agree": 2, "disagree": 0}, "on_each_pair's_order": {"agree": 0, "disagree": 0, "too_close_to_tell": 1}, "mean_difference": -0.535, "mean_absolute_difference_as_percent_of_the_mean_size": 8.9, "mean_absolute_difference_in_changes_between_members_as_percent_of_their_mean_size": 108.9}, "HSE06 against r²SCAN": {"on_each_member's_sign": {"agree": 2, "disagree": 0}, "on_each_pair's_order": {"agree": 1, "disagree": 0}, "mean_difference": 0.01, "mean_absolute_difference_as_percent_of_the_mean_size": 2.0, "mean_absolute_difference_in_changes_between_members_as_percent_of_their_mean_size": 42.9}}}]}